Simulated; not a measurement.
{"property": "how strain changes a point defect's energies", "host": "C11b MoSi2", "formula": "MoSi2", "defect": "Sb on a site of Mo", "symbol": "Sb_Mo", "method": "Plane-wave PAW DFT, in a supercell of 108 sites with 6×6×4 k-points, Methfessel–Paxton smearing of 0.2 eV and the defect's own symmetry, at 0 K and without vibrations, dispersion or spin–orbit coupling. It started on that site and was rattled and relaxed, and no other site was searched. PBEsol relaxed the atoms to 0.005 eV/Å without strain, and to 0.01 at each strain of the series. r²SCAN and RPBE each moved the atoms again, without strain. Each method has its own lattice and elastic constants, and its cutoff's middle is 390 eV in PBEsol, 450 eV in r²SCAN and 390 eV in RPBE. Each relaxed cell was searched for lower electronic states of that symmetry. A strained one starts from the unstrained structure and magnetic order, so another form may come lower under strain. Dipoles come from the stress less the perfect supercell's, averaged over the defect's own symmetry.", "known_error": "On about 4×4×4 k-points the main method (PBEsol, or RPBE in Fe, Co and Ni) missed 63 measured volumes of solutes and vacancies in elemental metals by just over 25% of their mean size on average, with every clear sign right, which narrowly fails a mark that was set beforehand. It was worst in iron and for both vacancies that were checked, whose contractions came out about twice the measured ones. No compound was checked. The series' departures from straight lines depend on the k-mesh, and are unsure.", "definitions": "Strain and stress are positive in tension. The conventional cell's a lies along x and its b in the plane of x and y, and tensors are listed as xx, yy, zz, yz, xz and xy. The elastic dipole is minus the formation energy's slope in the strain, with the atoms' chemical potentials fixed. The relaxation volume is that energy's slope in the pressure, where 1 Å³ is 6.24 meV/GPa. It's the crystal's change of volume at a fixed number of sites. An atom's listed neighbours are only its nearest, and may leave out bonds that are over about a tenth longer. Under biaxial strain the crystal is a film on the named plane with a free face, and under uniaxial stress a bar along the named direction with free sides, both by linear elasticity.", "notes": ["In this host the slopes under biaxial strain or uniaxial stress may depend on the k-mesh. In three of eight repeats on a finer k-mesh in non-cubic metals, a single defect's slope under biaxial strain or uniaxial stress moved by 12 to 17%, while its volume held."], "host_crystal": {"space_group": "I4/mmm", "a_b_c_Å": {"PBEsol": [3.19, 3.19, 7.82], "r²SCAN": [3.202, 3.202, 7.818], "RPBE": [3.231, 3.231, 7.904]}, "volume_per_atom_Å3": {"PBEsol": 13.27, "r²SCAN": 13.36, "RPBE": 13.75}, "bulk_modulus_GPa": {"PBEsol": 219, "r²SCAN": 218, "RPBE": 198}, "elastic_constants_in_PBEsol_GPa": {"C11": 416, "C12": 121, "C13": 95, "C33": 523, "C44": 206, "C66": 201}}, "structure_in_PBEsol": {"point_group_within_0.04_Å": "4/mmm", "in_words": "One Sb has 10 Si at 2.75 to 2.77 Å, and lies on a site of Mo, which in the perfect crystal has 10 neighbours at a mean 2.60 Å.", "nearest_atoms_Å": ["Sb 0.00 0.00 0.00", "Si 0.00 0.00 2.75", "Si 0.00 0.00 -2.75", "Si 1.71 -1.71 -1.34", "Si 1.71 -1.71 1.34", "Si -1.71 1.71 -1.34", "Si -1.71 1.71 1.34", "Si -1.71 -1.71 -1.34", "Si -1.71 -1.71 1.34", "Si 1.71 1.71 -1.34", "Si 1.71 1.71 1.34"]}, "Bader_charges_and_volumes_in_PBEsol": "Sb +0.10 e and 17.9 Å³; the perfect host's Mo +0.04 e and 14.7 Å³; the perfect host's Si -0.02 e and 12.6 Å³", "elastic_dipole_eV": {"PBEsol": [22.2, 22.2, 17.1, 0.0, 0.0, 0.0], "r²SCAN": [23.8, 23.8, 12.9, 0.0, 0.0, 0.0], "RPBE": [21.9, 21.9, 18.1, 0.0, 0.0, 0.0]}, "relaxation_volume_Å3": {"PBEsol": 15.2, "r²SCAN": 15.3, "RPBE": 16.8}, "slopes_of_the_formation_energy": {"meV_per_%_of_biaxial_strain": {"(0 0 1)": {"PBEsol": -382, "r²SCAN": -431, "RPBE": -374}}, "meV_per_%_of_strain_under_uniaxial_stress": {"[1 0 0]": {"PBEsol": -141, "r²SCAN": -164, "RPBE": -141}}}, "agreement_of_the_methods": "Each of the defect's volumes and slopes has 3 methods. Of the 3 that aren't close to zero, they agree on every sign, and their range is a median 13% of the largest size.", "series_in_PBEsol": {"hydrostatic_pressure": {"volume_change_%": [-1.5, 0.0, 1.5], "pressure_GPa": [3.39, 0.0, -3.16], "defect": {"change_in_formation_energy_meV": [310, 0, -312], "mean_distance_from_Sb_to_its_10_nearest_Si_Å": [2.749, 2.767, 2.784]}}, "biaxial_strain_on_(0 0 1)": {"strain_%": [-2.0, -1.0, 0.0, 1.0, 2.0], "stress_GPa": [-10.84, -5.22, 0.0, 4.82, 9.27], "volume_change_per_unit_strain": 1.64, "defect": {"change_in_formation_energy_meV": [686, 362, 0, -403, -849], "mean_distance_from_Sb_to_its_10_nearest_Si_Å": [2.73, 2.748, 2.767, 2.785, 2.804]}}, "uniaxial_stress_along_[1 0 0]": {"strain_%": [-1.0, 0.0, 1.0], "stress_GPa": [-3.78, 0.0, 3.65], "volume_change_per_unit_strain": 0.61, "defect": {"change_in_formation_energy_meV": [124, 0, -158], "mean_distance_from_Sb_to_its_10_nearest_Si_Å": [2.759, 2.767, 2.773]}}}, "run_times": ["PBEsol relaxation, in the DFT code (108 atoms): 17 s on 32 vCPUs (AMD EPYC).", "PBEsol relaxation and search for lower states of the perfect supercell, in the DFT code (108 atoms): 67 s on 32 vCPUs (AMD EPYC).", "PBEsol relaxation and search for lower states, in the DFT code (108 atoms): 93 s on 32 vCPUs (AMD EPYC).", "PBEsol relaxations and searches for lower states under strain of the perfect supercell, in the DFT code, 3 runs (108 atoms): 133 to 243 s each on 32 vCPUs (AMD EPYC).", "PBEsol relaxations and searches for lower states under strain, in the DFT code, 3 runs (108 atoms): 260 to 2,290 s each on 32 vCPUs (AMD EPYC, Intel Xeon).", "r²SCAN relaxation and search for lower states of the perfect supercell, in the DFT code (108 atoms): 162 s on 32 vCPUs (AMD EPYC).", "r²SCAN relaxation and search for lower states, in the DFT code (108 atoms): 272 s on 32 vCPUs (AMD EPYC).", "RPBE relaxation and search for lower states of the perfect supercell, in the DFT code (108 atoms): 75 s on 32 vCPUs (AMD EPYC).", "RPBE relaxation and search for lower states, in the DFT code (108 atoms): 193 s on 32 vCPUs (Intel Xeon)."]}